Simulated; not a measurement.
{"formula": "KTlIrF6", "space_group": "P-31c", "property": "electric field gradients and quadrupole couplings", "method": {"name": "r²SCAN", "program": "dft", "known_error": "These runs use the DFT code's usual PAW data, as the ground state did."}, "notes": ["The gradients are for atoms at rest. Vzz is the tensor's principal value of largest size. A coupling is the size of eQVzz/h, for the isotope's tabulated quadrupole moment Q (Stone, IAEA, INDC(NDS)-0833, 2021).", "Spin–orbit coupling is left out, which can move the gradients at and beside Tl and Ir. In our tests it moved some heavy elements' by next to nothing, and Bi's in Bi₂Se₃ by over half.", "We haven't compared a gradient at Tl with measurement, so the known error doesn't cover it.", "The gradient at Ir depends on how its open d shell is filled, which spin–orbit coupling, left out here, can change. In our tests on four salts of Fe with nearly degenerate d orbitals, the splittings were mostly 1.6 to 3 times too large.", "The remaining notes are on the crystal's structure and ground state.", "The magnetic orders were compared without spin–orbit coupling, which is strong on Ir, and can change which is lowest.", "r²SCAN can choose the wrong magnetic order, or give one to a crystal that really has none."], "caution": "Some of these results are doubtful; see the notes after them.", "values": {"sites": {"K": {"Vzz_1e21_V_per_m2": 1.83, "asymmetry": 0.13, "isotope": "39K", "quadrupole_coupling_size_MHz": 2.67, "highest_NQR_line_MHz": 1.34}, "Tl": {"Vzz_1e21_V_per_m2": 7.35, "asymmetry": 0.94}, "Ir": {"Vzz_1e21_V_per_m2": -45.2, "asymmetry": 0.07, "Vzz_axis": "towards a neighbouring F", "isotope": "191Ir", "quadrupole_coupling_size_MHz": 892, "highest_NQR_line_MHz": 446}, "F": {"Vzz_1e21_V_per_m2": 17.7, "asymmetry": 0.05}}}, "structure": {"cell": {"a": 6.486, "c": 9.062}, "sites": [["K", "2c", "1/3", "2/3", 0.25], ["Tl", "2b", 0, 0, 0], ["Ir", "2d", "2/3", "1/3", 0.25], ["F", "12i", 0.0819, 0.4162, 0.6319]], "relaxed_in": "r²SCAN", "starting_structure": "a calculated one from the Alexandria database"}, "ground_state": {"method": "r²SCAN", "program": "dft", "energy_above_hull_meV_per_atom": 44, "magnetic_order": "antiferromagnetic", "kind_of_order_is_decided_in_this_method": false}, "notes_on_the_results": {"notes": ["By Löwdin's projections in the DFT code, Ir's d orbitals hold 6.72 electrons, and dxy + dx²−y² − (dxz + dyz)/2 − dz² is −0.69, with z along the axis of Vzz. These counts move charge from anions to cations, so they compare only between sites with like neighbours, and to about 0.03 electron. A positive imbalance makes Vzz more positive, but uneven p orbitals, which aren't counted, often outweigh it.", "The gradient at Ir is less sure than the known error says.", "The gradients are those of the magnetic state, whose order, uneven filling of the orbitals or slight distortion can give a site a gradient or an asymmetry that the structure's symmetry forbids. Where it makes a site's atoms differ, the largest is given. Vzz runs from +15.8 to +17.7 at F. An NQR line leaves out the hyperfine field of that order, which would split it.", "Where the asymmetry is near 1, Vzz's sign and axis say little.", "The remaining notes are on the crystal's structure and ground state.", "The magnetic order is undecided, since the lowest states are too close to rank with confidence.", "The gap depends on the order: in r²SCAN and on the same k-points, another state, with a net moment of 1.0 μB per formula unit, has a gap that is 0.09 eV narrower.", "A distortion to a lower symmetry strains the crystal by up to 0.7% and shifts atoms by up to 0.07 Å, which is averaged out in the structure that is given.", "Without a U, the gap in r²SCAN of a compound with moments on an open d shell can be several times too narrow.", "We don't give the band gap with spin–orbit coupling, which is in doubt."]}, "run_times": {"this_property": ["r²SCAN single point with electric field gradients (36 atoms, 72 k-points, spin-polarised): 6.7 min on 16 vCPUs (Intel Xeon).", "r²SCAN single point (36 atoms, 72 k-points, spin-polarised): 7.2 min on 16 vCPUs (Intel Xeon).", "Together these used 3.7 vCPU-hours."]}}